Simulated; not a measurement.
{"formula": "Tl2YGaBr6", "space_group": "R3", "property": "effective masses", "method": {"name": "r²SCAN+rVV10 without spin–orbit coupling or phonons, as the bare bands' conductivity masses, averaged over each edge's carriers at 300 K", "program": "The DFT code and BoltzTraP2 26.3.1", "known_error": "Without spin–orbit coupling, masses in compounds of Tl, Pb, Bi, Po or At can be far off, and in our tests on two lead chalcogenides were about four times the measured ones or more."}, "notes": ["A carrier's mass is the harmonic mean over directions.", "The distance to the next band is the least at one k-point, among the states within 0.1 eV of the edge.", "Spin–orbit coupling on its heavy atoms can change the masses markedly.", "Coordinates of k are in the reciprocal axes of the conventional cell.", "The remaining notes are on the crystal's structure and ground state.", "The gap of a halide in r²SCAN+rVV10 is typically 25 to 35% too narrow, by our tests.", "With spin–orbit coupling a gap in r²SCAN+rVV10 is usually too narrow, so it needn't be nearer the real one than the gap without."], "structure": {"cell": {"a": 8.066, "c": 18.362}, "sites": [["Tl", "3a", 0, 0, 0], ["Tl", "3a", 0, 0, 0.4822], ["Y", "3a", 0, 0, 0.7153], ["Ga", "3a", 0, 0, 0.2233], ["Br", "9b", 0.0139, 0.4136, 0.4622], ["Br", "9b", 0.0798, 0.7066, 0.2897]], "relaxed_in": "r²SCAN+rVV10", "starting_structure": "a calculated one from the Alexandria database"}, "values": {"electron_mass_mₑ": 1.4, "electron_masses_by_direction_mₑ": {"in the ab plane": 2.7, "along c": 0.68}, "electron_density_of_states_mass_mₑ": 1.9, "effective_density_of_conduction_states_at_300_K_per_cm3": 6.4e+19, "conduction_bottom_at": "zone-boundary point k = (0, 0, 1.5)", "distance_to_the_next_conduction_band_eV": 0.42, "hole_mass_mₑ": 1.1, "hole_masses_by_direction_mₑ": {"in the ab plane": 0.84, "along c": 3.6}, "hole_density_of_states_mass_mₑ": 1.3, "effective_density_of_valence_states_at_300_K_per_cm3": 3.8e+19, "valence_top_at": "zone-boundary point k = (0, 0, 1.5)", "distance_to_the_next_valence_band_eV": 0.78}, "ground_state": {"method": "r²SCAN+rVV10", "program": "dft", "energy_above_hull_meV_per_atom": 82, "magnetic_order": "none"}, "run_times": {"this_property": ["r²SCAN+rVV10 single point with band energies (10 atoms, 3×3×3 k-mesh, bands at 30 k-points): 8 s on 4 vCPUs (AMD EPYC).", "r²SCAN+rVV10 single point with band energies, 4 runs (10 atoms, 3×3×3 k-mesh): from 22 s (bands at 264 k-points) to 34 s (bands at 320 k-points) on 16 vCPUs (Intel Xeon), summing to 1.9 min.", "BoltzTraP2, band interpolation and Boltzmann transport (10 atoms, 3 bands, 483 irreducible k-points): 3 s on 4 vCPUs (Intel Xeon).", "Together these used 31 vCPU-minutes."]}}